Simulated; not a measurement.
{"formula": "CdS", "space_group": "P6_3mc", "property": "a dopant's or impurity's charge states, levels and formation energy", "of": {"defect": "Li on Cd's site"}, "series": ["Guests on Cd's site in CdS (P6_3mc)", "Li on Cd's site in different crystals"], "results": {"r²SCAN+rVV10": {"method": {"name": "r²SCAN+rVV10 supercell at one k-point, searched from several starting structures in PBEsol, corrected for its size, and set against HSE06's band edges, with the energies of the states that are stable or nearly so from a larger supercell of 96 atoms", "program": "VASP 6.6.1 for the supercells and the alignment of the band edges, and our DFT code for the host's permittivities, gap in HSE06 and competing phases, with our own scripts for the search, the relaxations and the size correction", "known_error": "As it's run here, 23 levels of single acceptors were 0.20 eV from measured ones on average, or 48% of their mean depth, and mostly too deep. It gave no value for 1 more, which may be the harder ones. The tests of the method as it's run here weren't blind: the calculation, and our rules for which values count, were refined after results on those cases had been seen, though nothing was fitted to them. With earlier builds and no larger supercell, a blind test missed our pass mark on 15 acceptors, whose depths were 0.20 eV from measured ones on average (75% of the mean depth), and mostly too large. Formation energies were checked only for 8 interstitial 3d metals in Si, and were 0.43 eV (16%) from measured ones on average, and mostly too low.", "formation_energies": "They are VASP's, all raised by 0.07 eV, which is our DFT code's difference from it on single points at a charge of −1, each with its own elements. That is because VASP's PAW files here are lighter."}, "values": {"host_band_gap_in_HSE06_eV": 2.23, "stable_charges": [1, -1], "further_charges_may_be_stable": true, "transition_levels": [{"charges": "+1/-1", "above_valence_band_eV": 0.23, "below_conduction_band_eV": 2.0}], "formation_energy_with_fermi_level_at_valence_band_top_eV": {"+1": 1.11, "-1": 1.57}, "formation_energy_with_fermi_level_in_mid_gap_eV": 0.46, "growth_for_these_energies": {"favours_the_defect": "most", "chemical_potentials_from_elements_at_0_K_eV": {"Li": -2.27, "Cd": -1.57}, "in_equilibrium_with": ["elemental S", "solid Li₂S from the Materials Project"]}}, "bader_charges": {"method": "Bader's partition of r²SCAN+rVV10's density in our DFT code, on VASP's structures and spins, in units of e. They are usually much smaller than formal charges.", "by_the_cell's_charge": {"+1": {"guest": 0.88, "atom_that_it_replaces": 0.94, "nearest_neighbours": [{"element": "S", "count": 4, "mean_charge": -0.8, "in_the_perfect_crystal": -0.94}]}, "−1": {"guest": 0.89, "atom_that_it_replaces": 0.94, "nearest_neighbours": [{"element": "S", "count": 4, "mean_charge": -1.03, "in_the_perfect_crystal": -0.94}]}}}, "second_code": {"method": "Our DFT code repeated the stable states in r²SCAN+rVV10 as single points on VASP's structures and spins, with its own PAW files and its own energies of the elements. It then searched each for a lower electronic state, with the spin free and the atoms held. The structures, the band edges, any change in a larger supercell and any hydrogen-like estimate are taken from the first calculation, so those aren't checked.", "levels_above_valence_band": {"(+1/−1)": {"VASP_eV": 0.23, "dft_eV": 0.24, "difference_as_percent_of_the_gap": 0.6}}, "formation_energy_from_the_elements_in_mid_gap": {"VASP_eV": -0.3, "dft_eV": -0.24, "difference_as_percent": 22.4}, "search_by_charge": {"+1": "It found no state more than 0.05 eV lower.", "−1": "It found no state more than 0.05 eV lower."}}}, "HSE06": {"method": {"name": "HSE06 supercell at one k-point, with the atoms relaxed from where r²SCAN+rVV10 left them after a search in PBEsol, and corrected for its size, with r²SCAN+rVV10's changes of energy in a larger supercell of 96 atoms", "program": "Our DFT code, after the semilocal runs in VASP 6.6.1, with our own scripts for the search, the relaxations and the size correction", "known_error": "As it's run here, 22 levels of single acceptors were 0.12 eV from measured ones on average, or 29% of their mean depth. It gave no value for 2 more, which may be the harder ones. The tests of the method as it's run here weren't blind: the calculation, and our rules for which values count, were refined after results on those cases had been seen, though nothing was fitted to them."}, "values": {"host_band_gap_eV": 2.23, "stable_charges": [1, -1], "transition_levels": [{"charges": "+1/-1", "above_valence_band_eV": 0.38, "below_conduction_band_eV": 1.85}]}}, "DD-RSH-CAM": {"method": {"name": "DD-RSH-CAM supercell at one k-point, with the atoms relaxed from where r²SCAN+rVV10 left them after a search in PBEsol, and corrected for its size, with r²SCAN+rVV10's changes of energy in a larger supercell of 96 atoms", "program": "Our DFT code, after the semilocal runs in VASP 6.6.1, with our own scripts for the search, the relaxations and the size correction", "known_error": "As it's run here, 20 levels of single acceptors were 0.53 eV from measured ones on average, or 122% of their mean depth, and mostly too deep. We count that as a miss. It gave no value for 4 more, which may be the harder ones. The tests of the method as it's run here weren't blind: the calculation, and our rules for which values count, were refined after results on those cases had been seen, though nothing was fitted to them."}, "values": {"host_band_gap_eV": 2.81, "stable_charges": [1, -1], "transition_levels": [{"charges": "+1/-1", "above_valence_band_eV": 0.73, "below_conduction_band_eV": 2.08}]}}}, "agreement": "The functionals r²SCAN+rVV10, HSE06 and DD-RSH-CAM agree that this defect can turn positive (a donor level) or negative (an acceptor level), and that it is stable at a charge of +1 and −1. A level counts here however deep it is, and needn't dope the crystal. Further charges may be stable in r²SCAN+rVV10. The one level that can be compared is (+1/−1): r²SCAN+rVV10, HSE06 and DD-RSH-CAM put it 10%, 17% and 26% of the way up their gaps, and differ by 16% of the gap. These results aren't independent: the hybrids start from r²SCAN+rVV10's structures and spins, or from each other's, and try no other charge, and r²SCAN+rVV10 takes HSE06's band edges.", "formation_energy_from_the_elements_in_mid_gap": {"about": "The guest comes from its element at 0 K, and any atom that it replaces returns to its own, so no compound limits their chemical potentials. The Fermi level is in the middle of HSE06's gap, and each method has its own lowest charge there. The elements have r²SCAN's structures and magnetic orders in each method, but for weak moments and moves worth under 0.05 eV, and any change that r²SCAN found in a larger supercell is added in each. Unless it's noted otherwise, the r²SCAN and rev-vdW-DF2 values are VASP's, shifted by our DFT code's difference from it on single points in r²SCAN. The HSE06 value comes from the same code and supercells as its levels, with no dispersion forces. The rev-vdW-DF2 value comes from single points in VASP on r²SCAN's structures and spins, at each charge within 0.5 eV of the lowest in r²SCAN. HSE06's and rev-vdW-DF2's formation energies haven't been checked against measurements.", "r²SCAN+rVV10": {"program": "VASP, shifted towards our DFT code", "charge": -1, "energy_eV": -0.24}, "HSE06": {"program": "our DFT code", "charge": -1, "energy_eV": -0.17, "by_charge_with_fermi_level_at_valence_band_top_eV": {"+1": 0.19, "−1": 0.95}}, "rev-vdW-DF2": {"program": "VASP, shifted towards our DFT code", "charge": -1, "energy_eV": -0.43}, "agreement": {"on_the_sign": "they agree", "spread_eV": 0.26, "spread_as_percent_of_the_mean_size": 93}}, "explaining_quantities": {"about": "These are for the first supercell, and the charges that came out stable, except those whose energy is only an estimate. Each functional relaxes from the last one's structure, and stops once it's predicted to gain under 8 meV more (16 in r²SCAN, after its first step), so distances may be a few hundredths of an Å off its own minimum, or still the last one's. One k-point can split bonds that should be equal, by as much as 6% for a soft centre in a narrow gap, and so a splitting of that size doesn't show a real distortion. A guest's move off its site may be false too. Orbitals are Kohn–Sham ones at the supercell's one k-point, which misses the band edges, and count from that functional's own valence-band top with no correction for the cell's charge, so they aren't transition levels. The nearest atoms needn't all be bonded.", "host_band_edges_on_r²SCAN+rVV10's_structure_with_the_mean_potentials_aligned": {"r²SCAN+rVV10": {"valence_band_top_eV": 0.0, "conduction_band_bottom_eV": 1.6}, "HSE06": {"valence_band_top_eV": -0.38, "conduction_band_bottom_eV": 1.85}}, "host_static_permittivity_in_r²SCAN_principal_values": [8.5, 8.5, 9.1], "r²SCAN+rVV10": {"moments_and_shares": "within VASP's atomic spheres", "nearest_atoms_of_the_replaced_atom_Å": {"S": [2.53, 2.53, 2.53, 2.54]}, "by_charge": {"+1": {"nearest_atoms_Å": {"S": [2.29, 2.3, 2.4, 2.42]}, "guest_off_its_site_Å": 0.47, "largest_move_of_a_host_atom_Å": 1.05, "the_cell's_moment_μB": 0, "highest_filled_orbital": {"eV": -0.19, "percent_on_the_guest": 0}, "lowest_empty_orbital": {"eV": 2.18, "percent_on_the_guest": 0}}, "-1": {"no_atom_moved_in_this_functional": true, "nearest_atoms_Å": {"S": [2.43, 2.44, 2.45, 2.45]}, "guest_off_its_site_Å": 0.02, "largest_move_of_a_host_atom_Å": 0.1, "the_cell's_moment_μB": 0, "highest_filled_orbital": {"eV": -0.09, "percent_on_the_guest": 0}, "lowest_empty_orbital": {"eV": 2.62, "percent_on_the_guest": 0}}}}, "HSE06": {"moments_and_shares": "Hirshfeld's and Voronoi's, in our DFT code", "nearest_atoms_of_the_replaced_atom_Å": {"S": [2.53, 2.53, 2.53, 2.54]}, "by_charge": {"+1": {"nearest_atoms_Å": {"S": [2.3, 2.3, 2.41, 2.42]}, "guest_off_its_site_Å": 0.46, "largest_move_of_a_host_atom_Å": 1.05, "the_cell's_moment_μB": 0, "highest_filled_orbital": {"eV": -0.21, "percent_on_the_guest": 1}, "lowest_empty_orbital": {"eV": 2.96, "percent_on_the_guest": 1}}, "-1": {"no_atom_moved_in_this_functional": true, "nearest_atoms_Å": {"S": [2.43, 2.44, 2.45, 2.45]}, "guest_off_its_site_Å": 0.02, "largest_move_of_a_host_atom_Å": 0.1, "the_cell's_moment_μB": 0, "highest_filled_orbital": {"eV": -0.11, "percent_on_the_guest": 1}, "lowest_empty_orbital": {"eV": 3.26, "percent_on_the_guest": 1}}}}, "DD-RSH-CAM": {"moments_and_shares": "Hirshfeld's and Voronoi's, in our DFT code", "nearest_atoms_of_the_replaced_atom_Å": {"S": [2.53, 2.53, 2.53, 2.54]}, "by_charge": {"+1": {"nearest_atoms_Å": {"S": [2.29, 2.3, 2.4, 2.42]}, "guest_off_its_site_Å": 0.46, "largest_move_of_a_host_atom_Å": 1.06, "the_cell's_moment_μB": 0, "highest_filled_orbital": {"eV": -0.21, "percent_on_the_guest": 1}, "lowest_empty_orbital": {"eV": 3.57, "percent_on_the_guest": 1}}, "-1": {"no_atom_moved_in_this_functional": true, "nearest_atoms_Å": {"S": [2.43, 2.44, 2.45, 2.45]}, "guest_off_its_site_Å": 0.02, "largest_move_of_a_host_atom_Å": 0.1, "the_cell's_moment_μB": 0, "highest_filled_orbital": {"eV": -0.1, "percent_on_the_guest": 1}, "lowest_empty_orbital": {"eV": 3.89, "percent_on_the_guest": 1}}}}}, "structure": {"host": {"relaxed_in": "r²SCAN+rVV10", "relaxed_by": "our DFT code", "cell": {"a": 4.144, "c": 6.736}, "sites": [["Cd", "2b", "1/3", "2/3", 0], ["S", "2b", "1/3", "2/3", 0.3768]], "starting_structure": "a measured one from the Crystallography Open Database"}, "defect_in_r²SCAN+rVV10": {"supercell_vectors_Å": [[8.287, 0.0, -6.736], [-4.144, 7.177, -6.736], [4.144, 7.177, 6.736]], "the_16_nearest_atoms_from_the_guest_by_charge_Å": {"+1": [["S", -0.04, 2.0, -1.12], ["S", -0.01, -0.3, 2.28], ["S", 1.04, -1.79, -1.2], ["S", -1.07, -1.79, -1.23], ["Cd", 1.98, 3.16, -0.24], ["Cd", -0.01, 2.04, 3.16], ["Cd", -2.06, 3.18, -0.25], ["Cd", -2.0, -1.56, 3.02], ["Cd", 1.96, -1.58, 3.12], ["Cd", -0.02, 2.09, -3.62], ["Cd", 1.87, -1.61, -3.67], ["S", 2.07, 3.19, 2.29], ["S", -2.09, 3.2, 2.28], ["Cd", -1.89, -1.58, -3.72], ["Cd", 4.49, -0.16, -0.13], ["Cd", -1.94, -4.07, -0.28]], "-1": [["S", 0.0, 2.3, -0.81], ["S", 1.99, -1.16, -0.81], ["S", -2.0, -1.16, -0.81], ["S", 0.02, 0.0, 2.45], ["Cd", -2.01, -1.16, 3.33], ["Cd", -2.05, -1.2, -3.32], ["Cd", 0.02, 2.34, 3.34], ["Cd", 2.02, 3.55, -0.03], ["Cd", -2.03, 3.54, -0.03], ["Cd", 0.0, 2.39, -3.31], ["Cd", 2.03, -1.18, 3.34], ["Cd", 2.08, -1.19, -3.31], ["Cd", 4.09, -0.04, -0.03], ["Cd", -4.09, -0.04, -0.03], ["Cd", -2.07, -3.53, -0.03], ["Cd", 2.06, -3.54, -0.03]]}}}, "notes": {"on all the methods": ["Charges from +1 to −1 were calculated, in a supercell of 48 atoms whose images lie 10.7 Å apart. There, at one mean-value k-point, away from Γ, VASP relaxed 29 defect structures with PBEsol, and then, with r²SCAN+rVV10, the best at each charge that the defect held. A relaxation stops, often at its first step in the second functional, once it is predicted to gain under 4 meV more in the first or 8 meV in the second (16 after its first step), and that gain is counted. One that runs out of steps may have up to 50 meV left. The size correction (after Kumagai and Oba) uses a static permittivity of 8.5 to 9.1 by axis. Of the structures in PBEsol, 16 began from random distortions, at charges of +1 and −1, and twelve of these came to no usable end. Where PBEsol left other forms near the best there, the lowest few were relaxed in r²SCAN+rVV10 too. Last, one in PBEsol began from the best structure of a nearby charge. That stage found no clearly lower state that is counted.", "This Li has no valence electron left to give once the defect's charge is −1, so at +1 the further holes are on the host's atoms.", "Only the nearest neighbours are listed, so longer bonds may be left out.", "Every value leaves out spin–orbit coupling, which in r²SCAN+rVV10 hardly changes the host's gap.", "The host was relaxed with its symmetry kept. On a coarser k-mesh that both codes took, VASP's gap with the supercell's PAW files differs from our DFT code's in HSE06 by −0.007 eV (−0.3%), and in DD-RSH-CAM by +0.011 eV (+0.4%).", "DD-RSH-CAM's share of exact exchange comes from the electronic permittivity in r²SCAN, and wasn't made self-consistent. Fitted to the screening in the random-phase approximation on r²SCAN's bands, its inverse range is 1.25 Å⁻¹.", "The search can still miss a lower structure. In 91 settled defects of a random sample, twelve further random starting structures at each charge that they held lowered the least energy at some Fermi level by over 0.1 eV in 11, in r²SCAN's first supercell. The median of those falls was 0.4 eV (17% of the gap), and the largest 1.9 eV. Counting unstable charges too, 27 of 424 states fell by over 0.1 eV. This record's values include no such further random structures.", "To scale any error here, 0.1 eV is 4.5% of this crystal's gap in HSE06. The tests and other runs of ours that the methods' notes cite mostly used earlier builds of the programs."], "on r²SCAN+rVV10": ["Aligned by the mean electrostatic potential, HSE06's valence-band top lies 0.38 eV below r²SCAN+rVV10's, and its conduction-band bottom 0.26 eV above r²SCAN+rVV10's, whose gap is 1.60 eV with the supercell's settings. Unless it is said below, a deep level stays put while those edges move, so its depth changes by that edge's shift.", "With r²SCAN+rVV10, VASP also relaxed the states that are stable or nearly so in a larger supercell, of 96 atoms whose images lie 13.5 Å apart, and corrected them likewise. That changed their energies by +0.07 eV at +1, +0.07 eV at 0 with the hole trapped, 0.00 eV at 0 with the hole trapped in another way and −0.01 eV at −1. The results include those changes, while the structures are the first cell's. Any other charge takes the change of the nearest one that was repeated without a trapped carrier. Counting from the valence-band top, the first cell alone gave (+1/−1) at 0.27 eV.", "The level (+1/−1) takes more than one electron at once, but there the charge 0 lies 0.09 eV higher by a hydrogen-like estimate, so near that a negative U isn't shown.", "At a charge of −1, it has 4 S at 2.44 Å, where Cd had 4 S at 2.53 Å. At a charge of +1, it has 4 S at 2.29 to 2.42 Å, where Cd had 4 S at 2.53 Å, and lies 0.5 Å off the site, and 2 S atoms have moved 1.0 Å off their sites, and two S have formed a bond of 2.11 Å.", "With the Fermi level less than 0.65 eV below the conduction-band bottom its energy is below zero, so it would form until it had pushed the Fermi level back.", "The chemical potentials rest on energies at 0 K in r²SCAN+rVV10, by our DFT code, of the elements, the host and any competing phases, each relaxed within its symmetry and searched for lower magnetic states in small cells. Those phases were picked from lists of known and predicted crystals by earlier calculations and learned potentials' estimates, so one may have been missed. Unmeasured cells that seem to be only the host with a little of the guest weren't counted."], "on HSE06": ["Our DFT code then relaxed the perfect cell and three of the defect's structures in HSE06, on the same lattice but without dispersion forces. The perfect cell's atoms hardly moved. The valence-band top and the gap of 2.23 eV are HSE06's by our DFT code for the crystal's own cell, whose atoms were relaxed likewise, but on a k-mesh and with its symmetry kept. That hardly changed the gap.", "At each structure's end our DFT code searched for a lower electronic state, with the net spin free. The atoms were held in that search, so it can miss a state that is lower only once they have moved. For the states that count it found none more than 0.03 eV lower.", "With r²SCAN+rVV10, VASP also relaxed the states that are stable or nearly so in a larger supercell, of 96 atoms whose images lie 13.5 Å apart, and corrected them likewise. That changed their energies by +0.07 eV at +1, 0.00 eV at 0 and −0.01 eV at −1. HSE06 wasn't run in that cell, and its energies at those charges are given the same changes. Any other charge takes the change of the nearest one that was repeated without a trapped carrier. Where its own hole is spread and not trapped, that state takes the change of the one without it.", "As the Fermi level rises through the gap, the defect's charge goes from +1 to −1. (+1/−1) lies 0.38 eV above the valence-band top and 1.85 eV below the conduction-band bottom. It takes more than one electron at once (negative U), and there the charge 0 lies 0.24 eV higher by a hydrogen-like estimate.", "Counting from the valence-band top, the study from r²SCAN+rVV10's energies, in the same gap, has (+1/−1) at 0.23 eV.", "At a charge of −1, it has 4 S at 2.44 Å, where Cd had 4 S at 2.53 Å. At a charge of +1, it has 4 S at 2.30 to 2.42 Å, where Cd had 4 S at 2.53 Å, and lies 0.5 Å off the site, and 2 S atoms have moved 1.1 Å off their sites, and two S have formed a bond of 2.10 Å.", "In HSE06 some of the charge is in a band at a charge of 0, so that state is left out.", "The defect's own relaxation in HSE06 gained 0.01 eV at +1 and 0.00 eV at −1."], "on DD-RSH-CAM": ["Our DFT code then relaxed the perfect cell and three of the defect's structures in DD-RSH-CAM, on the same lattice but without dispersion forces. The perfect cell's atoms hardly moved. The valence-band top and the gap of 2.81 eV are DD-RSH-CAM's by our DFT code for the crystal's own cell, whose atoms were relaxed likewise, but on a k-mesh and with its symmetry kept. That hardly changed the gap. DD-RSH-CAM's share of exact exchange falls from 100% at short range to 18% at long range, which is the inverse of the crystal's electronic permittivity, and is half way between at 0.4 Å.", "At each structure's end our DFT code searched for a lower electronic state, with the net spin free. The atoms were held in that search, so it can miss a state that is lower only once they have moved. For the states that count it found none more than 0.03 eV lower.", "With r²SCAN+rVV10, VASP also relaxed the states that are stable or nearly so in a larger supercell, of 96 atoms whose images lie 13.5 Å apart, and corrected them likewise. That changed their energies by +0.07 eV at +1, 0.00 eV at 0 and −0.01 eV at −1. DD-RSH-CAM wasn't run in that cell, and its energies at those charges are given the same changes. Any other charge takes the change of the nearest one that was repeated without a trapped carrier. Where its own hole is spread and not trapped, that state takes the change of the one without it.", "As the Fermi level rises through the gap, the defect's charge goes from +1 to −1. (+1/−1) lies 0.73 eV above the valence-band top and 2.08 eV below the conduction-band bottom. It takes more than one electron at once (negative U), and there the charge 0 lies 0.59 eV higher by a hydrogen-like estimate.", "Counting from the valence-band top, the study from r²SCAN+rVV10's energies, in HSE06's gap of 2.2 eV, has (+1/−1) at 0.23 eV. That puts (+1/−1) 2.00 eV below HSE06's conduction-band bottom.", "At a charge of −1, it has 4 S at 2.44 Å, where Cd had 4 S at 2.53 Å. At a charge of +1, it has 4 S at 2.29 to 2.42 Å, where Cd had 4 S at 2.53 Å, and lies 0.5 Å off the site, and 2 S atoms have moved 1.1 Å off their sites, and two S have formed a bond of 2.10 Å.", "In DD-RSH-CAM some of the charge is in a band at a charge of 0, so that state is left out.", "The defect's own relaxation in DD-RSH-CAM gained 0.01 eV at +1 and 0.00 eV at −1."]}, "run_times": ["HSE06 single point, with a search for lower states, in our DFT code (48 atoms): 164 s on 8 vCPUs (AMD EPYC).", "HSE06 relaxation, with a search for lower states, in our DFT code (48 atoms): 53 s on 8 vCPUs (AMD EPYC).", "HSE06 band edges of the host in our DFT code (4 atoms): 5 s on 16 vCPUs (AMD EPYC).", "HSE06 relaxation of the host's own cell in our DFT code (4 atoms): 7 s on 8 vCPUs (AMD EPYC).", "HSE06 relaxation, with a search for lower states, in our DFT code, 3 runs (48 atoms): 13 to 25 s each on one H200.", "DD-RSH-CAM single point, with a search for lower states, in our DFT code (48 atoms): 169 s on 8 vCPUs (AMD EPYC).", "DD-RSH-CAM relaxation, with a search for lower states, in our DFT code (48 atoms): 79 s on 8 vCPUs (AMD EPYC).", "DD-RSH-CAM band edges of the host in our DFT code (4 atoms): 6 s on 16 vCPUs (AMD EPYC).", "DD-RSH-CAM relaxation of the host's own cell in our DFT code (4 atoms): 24 s on 8 vCPUs (Intel Xeon).", "DD-RSH-CAM relaxation, with a search for lower states, in our DFT code (48 atoms): 21 s on one H100.", "DD-RSH-CAM relaxation, with a search for lower states, in our DFT code, 2 runs (48 atoms): 23 to 43 s each on one H200.", "HSE06 single point of a reference in our DFT code, 2 runs (1 to 2 atoms): 7 to 17 s each on 8 vCPUs (AMD EPYC).", "r²SCAN+rVV10 single point, with a search for lower states, in our DFT code, 3 runs (48 atoms): 30 to 41 s each on 8 vCPUs (AMD EPYC).", "r²SCAN+rVV10 single point of a reference in our DFT code, 2 runs (1 to 2 atoms): 3 to 4 s each on 8 vCPUs (AMD EPYC)."]}